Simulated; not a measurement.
{"formula": "Hf6Rh7Al16", "space_group": "Fm-3m", "property": "orbital make-up of the electronic states", "method": {"name": "r²SCAN, with Löwdin's projections of the states", "program": "our DFT code", "known_error": "In our tests on 61 crystals, our DFT code and VASP agreed within 0.05 eV on a centre and 1 point on a share nine times in ten, but another choice of orbitals often changes a share by 10 to 60% of itself, and typically moves a centre by 0.1 eV, or by 0.3 for an early metal's d and 0.7 for a metal's p."}, "notes": ["Our DFT code projects the states on free atoms' orbitals, made orthogonal by Löwdin's method, and our own script averages over energy, so counts and shares are approximate.", "A shell's centre is the mean energy of the middle 80% of its filled states, over all its element's atoms, and its marks are the means around their 10% and 90% points. Its count includes its share of the bonds, so a formally empty shell has one too.", "Energies are from the Fermi level, and states are counted down to −12 eV, or −17 for Hf 5d and Al 3p. A shell may have gaps between its marks, so its centre is a mean and needn't be a level. Weight in a distant band can pull a mark far out, and the centre too.", "Densities of states are of both spins, and are converged to about 5%, except beside narrow peaks and in dips. Those at the Fermi level are averaged over about 0.1 eV, so beside a steep edge they take in its tail.", "The rest of the states lies in shells that aren't named, such as most elements' outer s, or in no orbital, as between the atoms. Most metals' empty p shells aren't projected on, so their neighbours' counts and shares take in part of that weight.", "These states are calculated without spin–orbit coupling, which would split Hf 5d."], "structure": {"cell": {"a": 12.216}, "sites": [["Hf", "24e", 0.3137, 0, 0], ["Rh", "4a", 0, 0, 0], ["Rh", "24d", 0, 0.25, 0.25], ["Al", "32f", 0.1195, 0.1195, 0.1195], ["Al", "32f", 0.3369, 0.3369, 0.3369]], "relaxed_in": "r²SCAN", "starting_structure": "a calculated one from the Materials Project"}, "values": {"filled_shells": {"Hf 5d": {"electrons_per_atom": 3.1, "centre_eV": -1.85, "lower_mark_eV": -5.3, "upper_mark_eV": -0.2}, "Rh 4d": {"electrons_per_atom": 8.5, "centre_eV": -3.07, "lower_mark_eV": -5.0, "upper_mark_eV": -1.2}, "Al 3p": {"electrons_per_atom": 2.2, "centre_eV": -3.63, "lower_mark_eV": -7.5, "upper_mark_eV": -0.6}}, "states_at_the_fermi_level_per_eV_per_atom": 0.55, "mean_states_per_eV_per_atom_in_ranges_from_the_fermi_level": {"−1.5 to 0 eV": 0.59, "−0.3 to 0 eV": 0.66, "0 to 0.3 eV": 0.38, "0 to 1.5 eV": 0.25}, "shares_at_the_fermi_level_percent": {"Hf 5d": 47, "Al 3p": 28, "Rh 4d": 17, "the rest": 8}, "states_at_the_fermi_level_per_eV_per_atom_of_its_element": {"Hf 5d": 1.23, "Rh 4d": 0.39, "Al 3p": 0.28}}, "ground_state": {"method": "r²SCAN", "program": "our DFT code", "energy_above_hull_meV_per_atom": 0, "magnetic_order": "none"}, "notes_on_the_results": {"notes": ["Within 1.5 eV of the Fermi level the density of states, per eV and atom and averaged over about 0.1 eV, is highest (0.86) at −0.30 eV. Within 1.5 eV of the Fermi level it is lowest (0.11) at +1.35 eV."]}, "run_times": {"this_property": ["Our DFT code, r²SCAN single point with density of states (29 atoms, 5×5×5 k-mesh, 10×10×10 k-mesh for the density of states): 37 s on 16 vCPUs (AMD EPYC)."]}}